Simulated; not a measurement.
{"formula": "La4CuAl3O12", "space_group": "Im-3m", "property": "electric field gradients and quadrupole couplings", "method": {"name": "r²SCAN", "program": "dft", "known_error": "In our tests on 74 crystals, none a known magnet or with a U, 83 quadrupole couplings lay typically 10% from the measured ones, but small ones can be far off, and in four salts with nearly degenerate d orbitals Fe's Mössbauer splittings were mostly 1.6 to 3 times too large."}, "notes": ["The gradients are for atoms at rest. Vzz is the tensor's principal value of largest size. A coupling is the size of eQVzz/h, for the isotope's tabulated quadrupole moment Q (Stone, IAEA, INDC(NDS)-0833, 2021). A site's number counts its element's sites in the structure's order.", "The gradients are those of the magnetic state, whose order, uneven filling of the orbitals or slight distortion can give a site a gradient or an asymmetry that the structure's symmetry forbids. Where it makes a site's atoms differ, the largest is given. An NQR line leaves out the hyperfine field of that order, which would split it.", "The remaining notes are on the crystal's structure and ground state.", "r²SCAN can choose the wrong magnetic order, or give one to a crystal that really has none."], "caution": "The crystal's structure or ground state is in some doubt; see the notes after the results.", "values": {"sites": {"La": {"Vzz_1e21_V_per_m2": 0.6, "asymmetry": 0.01, "isotope": "139La", "quadrupole_coupling_size_MHz": 2.98, "highest_NQR_line_MHz": 0.638}, "Cu": {"Vzz_1e21_V_per_m2": -0.017, "asymmetry": 0.22, "isotope": "63Cu", "quadrupole_coupling_size_MHz": 0.09, "highest_NQR_line_MHz": 0.045}, "Al": {"Vzz_1e21_V_per_m2": -0.33, "asymmetry": 0.0, "Vzz_axis": "along ⟨100⟩ (towards a neighbouring O)", "isotope": "27Al", "quadrupole_coupling_size_MHz": 1.16, "highest_NQR_line_MHz": 0.349}, "O1": {"Vzz_1e21_V_per_m2": 1.79, "asymmetry": 0.0, "isotope": "17O", "quadrupole_coupling_size_MHz": 1.11, "highest_NQR_line_MHz": 0.332}, "O2": {"Vzz_1e21_V_per_m2": 5.75, "asymmetry": 0.0, "isotope": "17O", "quadrupole_coupling_size_MHz": 3.56, "highest_NQR_line_MHz": 1.07}}}, "structure": {"cell": {"a": 7.61}, "sites": [["La", "8c", 0.25, 0.25, 0.25], ["Cu", "2a", 0, 0, 0], ["Al", "6b", 0, 0.5, 0.5], ["O", "12d", 0.25, 0, 0.5], ["O", "12e", 0.255, 0, 0]], "relaxed_in": "r²SCAN", "starting_structure": "a calculated one from the Alexandria database"}, "ground_state": {"method": "r²SCAN", "program": "dft", "energy_above_hull_meV_per_atom": 37, "magnetic_order": "antiferromagnetic"}, "notes_on_the_results": {"notes": ["Among the atoms of Al, Vzz lies along 3 different directions.", "By Löwdin's projections, Al's p orbital along the axis of Vzz holds 0.47 electrons, and the two across it 0.46 each on average. These counts move charge from anions to cations, so they compare only between sites with like neighbours, and to about 0.03 electron. In our tests an imbalance of under 0.2 electron followed the gradient poorly.", "The remaining notes are on the crystal's structure and ground state.", "Without a U, the gap in r²SCAN of a compound with moments on an open d shell can be several times too narrow."]}, "run_times": {"this_property": ["r²SCAN single point with electric field gradients (40 atoms, 108 k-points, spin-polarised): 32 s on 16 vCPUs (AMD EPYC).", "r²SCAN single point (40 atoms, 108 k-points, spin-polarised): 39 s on 16 vCPUs (AMD EPYC).", "Together these used 19 vCPU-minutes."]}}